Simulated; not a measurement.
{"formula": "Na5V3F14", "space_group": "Cccm", "property": "effective masses", "method": {"name": "r²SCAN+U without spin–orbit coupling or phonons, as the bare bands' conductivity masses, averaged over each edge's carriers at 300 K", "program": "The DFT code and BoltzTraP2 26.3.1"}, "notes": ["A carrier's mass is the harmonic mean over directions.", "The distance to the next band is the least at one k-point, among the states within 0.1 eV of the edge.", "The moments are held in their order, which a real crystal may have lost at 300 K. Another order, even of nearly the same energy, can halve or double a heavy mass.", "Values are capped at 50 mₑ. A heavier mass is only rough, and the interpolation's noise can make it far too light.", "These masses can depend strongly on the U, and with the same U two codes differed by a quarter in one of our tests. Real carriers in such a crystal may hop as small polarons, which are left out.", "Coordinates of k are in the reciprocal axes of the conventional cell.", "The remaining notes are on the crystal's structure and ground state.", "The crystal's structure is within 0.1 Å of space group P4/mnc.", "In our tests on five chlorides and bromides, the gap in r²SCAN with a U was up to 1.5 eV too narrow. We have tested no fluoride, whose gap may be several eV too narrow.", "r²SCAN+U can choose the wrong magnetic order, or give one to a crystal that really has none.", "With a U, an order of the d orbitals can distort a crystal far more than it really does."], "caution": "Some of these results are doubtful; see the notes after them.", "structure": {"cell": {"a": 10.284, "b": 10.331, "c": 10.342}, "sites": [["Na", "4e", 0.25, 0.25, 0], ["Na", "8g", 0.2199, 0, 0.25], ["Na", "8h", 0, 0.2786, 0.25], ["V", "4c", 0, 0, 0], ["V", "4d", 0, 0.5, 0], ["V", "4f", 0.25, 0.75, 0], ["F", "8k", 0.25, 0.25, 0.3156], ["F", "8l", 0.0789, 0.6767, 0], ["F", "8l", 0.1778, 0.9256, 0], ["F", "16m", 0.0711, 0.1141, 0.1282], ["F", "16m", 0.1125, 0.4274, 0.1283]], "relaxed_in": "r²SCAN+U (U = 1 eV on V)", "starting_structure": "a calculated one from the Materials Cloud three-dimensional crystals database, as copied in the data set Massive Atomic Diversity"}, "values": {"electron_mass_mₑ": "over 50", "electron_masses_by_direction_mₑ": {"along b": "over 50", "along a": "over 50", "along c": "over 50"}, "electron_density_of_states_mass_mₑ": 23, "effective_density_of_conduction_states_at_300_K_per_cm3": 2.8e+21, "conduction_bottom_at": "zone-boundary point k = (0, 1, 0.5)", "distance_to_the_next_conduction_band_of_its_spin_eV": 0.0, "hole_mass_mₑ": "over 50", "hole_masses_by_direction_mₑ": {"along a": "over 50", "along b": "over 50", "along c": "over 50"}, "hole_density_of_states_mass_mₑ": 24, "effective_density_of_valence_states_at_300_K_per_cm3": 3e+21, "valence_top_at": "zone-boundary point k = (0, 1, 0.5)", "distance_to_the_next_valence_band_of_its_spin_eV": 0.0}, "ground_state": {"method": "r²SCAN+U", "program": "dft", "energy_above_hull_meV_per_atom": 10, "magnetic_order": "antiferromagnetic", "kind_of_order_is_decided_in_this_method": false}, "notes_on_the_results": {"notes": ["Electrons, whose edge lies at the zone-boundary point k = (0, 1, 0.5): 63 mₑ along b, 63 along a and 16000 along c, with a harmonic mean of 94. Their density-of-states mass, with all bands and valleys, is 23.1 mₑ. At the edge's own wavevector, the next band of its spin lies 0.04 eV higher. Among the states within 0.1 eV of the edge, that vertical distance falls to zero.", "Holes, whose edge lies at the zone-boundary point k = (0, 1, 0.5): 91 mₑ along a, 91 along b and 290 along c, with a harmonic mean of 120. Their density-of-states mass, with all bands and valleys, is 24.2 mₑ. At the edge's own wavevector, the next band of its spin lies 0.03 eV lower. Among the states within 0.1 eV of the edge, that vertical distance falls to zero.", "HSE06 puts the conduction bottom at zone-boundary point k = (0.5, 0.5, 0), so the electrons' masses may differ from these.", "HSE06 puts the valence top at zone-boundary point k = (0.5, 0.5, 0.5), so the holes' masses may differ from these.", "The gap of these bands, 1.80 eV, is well under HSE06's, 3.60, but HSE06 can overstate the gaps of such compounds, so either may be the nearer.", "The remaining notes are on the crystal's structure and ground state.", "The crystal's relaxation began in space group P4/mnc with 44 atoms in the primitive cell, and didn't keep that symmetry.", "The magnetic order is undecided, since the lowest states are too close to rank with confidence."], "on_the_method": {"known_error": "We have no test on magnets or on bands as narrow as its electrons' and holes', whose masses depend strongly on the functional and the U, and whose real carriers often hop as small polarons."}}, "run_times": {"this_property": ["r²SCAN+U single point with band energies, 4 runs (44 atoms, 72 k-points, spin-polarised): from 50 s (bands at 40 k-points) to 4.2 min (bands at 320 k-points) on 16 vCPUs (AMD EPYC), summing to 9.8 min.", "BoltzTraP2, band interpolation and Boltzmann transport (44 atoms, 18 bands, 110 irreducible k-points): 6 s on 4 vCPUs (AMD EPYC).", "Together these used 2.6 vCPU-hours."]}}